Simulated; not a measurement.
{"formula": "SrRhSb", "space_group": "P2_1/c", "property": "Bader charges", "method": {"name": "r²SCAN+rVV10, with Bader's analysis of the density", "program": "our DFT code", "known_error": "In our tests on over 100 crystals, our DFT code's and VASP's mean charges of an element differed by 0.01 e in the median, and by about 0.3 e at most, in perchlorates, where our DFT code's match a calculation with all the electrons."}, "notes": ["A Bader charge is not an oxidation state: in a salt it's usually smaller, and in an alloy it also counts how the atoms share the space.", "Our own script averages the atoms' charges, and gives any maximum of the density on a bond between two like atoms of a non-metal or metalloid to those atoms.", "Electrons between the atoms, as in an electride, count as an atom's unless the density has a maximum there.", "The values leave out spin–orbit coupling."], "values": {"mean_charges_e": {"Sr": 1.39, "Rh": -0.97, "Sb": -0.42}, "mean_basin_volumes_Å3": {"Sr": 20.1, "Rh": 25.9, "Sb": 30.9}}, "structure": {"cell": {"a": 6.576, "b": 6.659, "c": 8.26, "beta": 121.79}, "sites": [["Sr", "4e", 0.2089, 0.1382, 0.4084], ["Rh", "4e", 0.3748, 0.5975, 0.3194], ["Sb", "4e", 0.2593, 0.6336, 0.569]], "relaxed_in": "r²SCAN+rVV10", "starting_structure": "a calculated one from the Alexandria database"}, "ground_state": {"method": "r²SCAN+rVV10", "program": "our DFT code", "energy_above_hull_meV_per_atom": 4, "magnetic_order": "none"}, "run_times": {"this_property": ["Our DFT code, r²SCAN+rVV10 single point with Bader charges (12 atoms, 300 k-points): 27 s on 16 vCPUs (AMD EPYC)."]}}